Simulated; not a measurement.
{"formula": "Nb5O12F", "space_group": "Pmma", "property": "phonon spectrum", "method": {"name": "harmonic phonons by finite displacements in r²SCAN", "program": "Our DFT code for the forces and phonopy 4.13 for the interpolation, with our own scripts for the force constants and sums", "known_error": "In our tests of r²SCAN, 11 of 136 crystals with a measured structure had an imaginary mode, and in 7 crystals whose lowest mode was at 20i to 73i cm⁻¹, VASP's lay within 9 cm⁻¹ of it."}, "notes": ["The force constants are from frozen waves at 8 distinct wavevectors, on a superlattice that is at least 7 Å across.", "The LO–TO splitting is from Born charges and ε∞ found by perturbation theory in our DFT code with r²SCAN.", "The optical frequencies at Γ are without the shift of the longitudinal modes.", "The zone's boundary is listed only where a wave doubles the cell.", "The dispersion's lines are in the reciprocal axes of the conventional cell, and run from Γ up to the wave that doubles the primitive cell. A point with * is interpolated, which is least sure for the lowest branches, and can make a real mode imaginary. At ζ = 0 the longitudinal modes have their shift for that direction. On a superlattice under 10 Å across, a low mode with * can be off by half or more, as one was in our test of HfVGe. Only the lowest and the highest modes are listed, and … stands for the rest.", "A negative frequency is an imaginary one.", "Wavevectors q are in the reciprocal axes of the conventional cell.", "The remaining notes are on the crystal's structure and ground state.", "The gap in r²SCAN is typically 20 to 30% too narrow, by our tests."], "caution": "Some of these results are doubtful; see the notes after them.", "values": {"has_imaginary_modes": true, "most_imaginary_frequency_cm-1": -166, "most_imaginary_at": "Γ", "highest_frequency_cm-1": 973, "optical_frequencies_at_gamma_cm-1": [-166, -138, -105, -99, -98, -96, -90, -88, -75, -75, -36, 69, 84, 87, 89, 104, 105, 105, 105, 142, 147, 149, 154, 170, 180, 185, 192, 196, 201, 201, 205, 213, 213, 216, 217, 218, 225, 228, 233, 238, 239, 242, 247, 255, 255, 256, 259, 261, 264, 264, 264, 270, 279, 279, 281, 293, 293, 303, 305, 316, 321, 322, 332, 334, 336, 343, 373, 375, 377, 386, 391, 396, 401, 406, 414, 415, 421, 455, 458, 465, 474, 482, 484, 491, 494, 509, 510, 529, 536, 552, 575, 591, 639, 657, 658, 668, 704, 717, 748, 753, 802, 809, 843, 913, 948], "highest_longitudinal_frequency_at_gamma_cm-1": 955, "frequencies_at_zone_boundary_cm-1": {"q = (1/2, 0, 0)": [-154, -154, -100, -100, -99, -99, -89, -89, -75, -75, 30, 30, 38, 38, 70, 70, 80, 80, 99, 99, 118, 118, 152, 152, 160, 160, 171, 171, 192, 192, 195, 195, 212, 212, 216, 216, 216, 216, 226, 226, 236, 236, 239, 239, 247, 247, 255, 255, 256, 256, 263, 263, 267, 267, 281, 281, 290, 290, 291, 291, 304, 304, 314, 314, 334, 334, 336, 336, 360, 360, 391, 391, 391, 391, 399, 399, 412, 412, 419, 419, 458, 458, 471, 471, 491, 491, 495, 495, 513, 513, 539, 539, 578, 578, 646, 646, 664, 664, 706, 706, 750, 750, 780, 780, 832, 832, 947, 947], "q = (0, 0, 1/2)": [-127, -115, -107, -103, -96, -96, -87, -86, -75, -75, -25, 61, 74, 81, 102, 105, 107, 110, 114, 122, 131, 131, 146, 154, 155, 167, 174, 176, 178, 188, 188, 191, 193, 198, 199, 201, 209, 210, 212, 218, 223, 225, 228, 236, 237, 241, 243, 243, 243, 250, 255, 259, 259, 266, 270, 270, 278, 278, 281, 294, 296, 305, 306, 324, 334, 343, 347, 352, 365, 384, 391, 393, 394, 395, 403, 406, 411, 430, 442, 458, 465, 466, 474, 479, 481, 485, 498, 504, 530, 537, 543, 547, 557, 581, 585, 622, 638, 662, 692, 733, 735, 774, 788, 799, 816, 854, 906, 916], "q = (1/2, 0, 1/2)": [-122, -122, -105, -105, -96, -96, -87, -87, -75, -75, 28, 28, 80, 80, 106, 106, 114, 114, 119, 119, 129, 129, 144, 144, 158, 158, 180, 180, 185, 185, 194, 194, 195, 195, 198, 198, 205, 205, 213, 213, 224, 224, 241, 241, 241, 241, 249, 249, 250, 250, 250, 250, 257, 257, 258, 258, 279, 279, 292, 292, 302, 302, 314, 314, 343, 343, 351, 351, 373, 373, 385, 385, 397, 397, 408, 408, 418, 418, 451, 451, 466, 466, 477, 477, 486, 486, 501, 501, 532, 532, 547, 547, 564, 564, 602, 602, 651, 651, 714, 714, 755, 755, 789, 789, 841, 841, 911, 911], "q = (0, 1/2, 0)": [-41, -17, 62, 73, 74, 75, 76, 99, 103, 104, 112, 118, 131, 132, 148, 151, 156, 157, 161, 169, 169, 175, 179, 182, 183, 191, 206, 210, 214, 215, 225, 238, 265, 268, 269, 272, 273, 278, 280, 282, 282, 286, 293, 294, 298, 305, 319, 324, 330, 331, 332, 337, 341, 350, 353, 361, 361, 364, 370, 376, 399, 404, 410, 410, 412, 418, 420, 424, 436, 437, 444, 445, 453, 456, 458, 462, 464, 479, 481, 482, 484, 493, 522, 525, 532, 533, 540, 558, 589, 591, 645, 646, 647, 649, 660, 661, 704, 706, 870, 874, 897, 900, 929, 934, 937, 954, 964, 973], "q = (1/2, 1/2, 0)": [-16, -16, 69, 69, 80, 80, 93, 93, 101, 101, 117, 117, 120, 120, 148, 148, 157, 157, 167, 167, 172, 172, 179, 179, 180, 180, 197, 197, 229, 229, 247, 247, 254, 254, 266, 266, 275, 275, 281, 281, 286, 286, 300, 300, 304, 304, 311, 311, 332, 332, 340, 340, 348, 348, 353, 353, 358, 358, 375, 375, 402, 402, 406, 406, 417, 417, 421, 421, 436, 436, 450, 450, 452, 452, 458, 458, 471, 471, 482, 482, 490, 490, 517, 517, 535, 535, 551, 551, 590, 590, 646, 646, 648, 648, 660, 660, 705, 705, 872, 872, 899, 899, 929, 929, 947, 947, 970, 970], "q = (0, 1/2, 1/2)": [9, 63, 64, 69, 73, 81, 83, 103, 109, 111, 112, 114, 118, 126, 130, 138, 152, 158, 161, 164, 168, 181, 188, 189, 192, 199, 199, 206, 228, 228, 233, 237, 251, 255, 257, 263, 267, 269, 276, 276, 282, 301, 302, 304, 311, 317, 318, 318, 323, 330, 338, 338, 338, 350, 353, 358, 363, 364, 381, 387, 396, 399, 408, 422, 423, 431, 439, 445, 446, 448, 452, 455, 458, 461, 464, 465, 468, 469, 476, 478, 496, 502, 502, 514, 539, 546, 566, 568, 582, 587, 625, 635, 644, 650, 663, 666, 710, 711, 869, 871, 903, 913, 927, 930, 932, 943, 960, 967], "q = (1/2, 1/2, 1/2)": [47, 47, 61, 61, 69, 69, 102, 102, 106, 106, 118, 118, 126, 126, 141, 141, 153, 153, 153, 153, 177, 177, 186, 186, 205, 205, 208, 208, 211, 211, 237, 237, 245, 245, 261, 261, 271, 271, 279, 279, 299, 299, 309, 309, 309, 309, 322, 322, 323, 323, 332, 332, 344, 344, 358, 358, 361, 361, 388, 388, 393, 393, 415, 415, 428, 428, 442, 442, 450, 450, 453, 453, 459, 459, 461, 461, 469, 469, 477, 477, 499, 499, 508, 508, 542, 542, 567, 567, 585, 585, 630, 630, 648, 648, 665, 665, 710, 710, 870, 870, 907, 907, 929, 929, 937, 937, 964, 964]}, "dispersion_cm-1": {"(ζ, 0, 0)": {"ζ = 0": [-166, -138, -105, -99, -98, -96, -90, -88, -75, -75, 0, 0, 0, 30, 69, 84, 89, "…", 802, 809, 843, 946, 948], "ζ = 1/4*": [-162, -144, -103, -99, -98, -97, -89, -88, -75, -75, 17, 18, 33, 40, 62, "…", 792, 820, 840, 946, 948], "ζ = 1/2": [-154, -154, -100, -100, -99, -99, -89, -89, -75, -75, 30, 30, 38, 38, 70, 70, 80, 80, 99, 99, 118, 118, 152, 152, 160, 160, 171, 171, 192, 192, "…", 706, 706, 750, 750, 780, 780, 832, 832, 947, 947]}, "(0, ζ, 0)": {"ζ = 0": [-138, -105, -99, -98, -96, -90, -88, -77, -75, -36, 0, 0, 0, 69, 84, 87, 89, "…", 809, 843, 913, 948, 955], "ζ = 1/4*": [-49, -27, 45, 57, 84, 94, 95, 124, 124, 130, 136, 137, 145, 149, 156, "…", 869, 872, 924, 946, 955], "ζ = 1/2": [-41, -17, 62, 73, 74, 75, 76, 99, 103, 104, 112, 118, 131, 132, 148, "…", 934, 937, 954, 964, 973]}, "(0, 0, ζ)": {"ζ = 0": [-166, -138, -105, -99, -98, -96, -90, -88, -75, -75, -36, 0, 0, 0, 69, 84, 87, "…", 802, 809, 843, 913, 948], "ζ = 1/4*": [-148, -127, -104, -100, -98, -97, -88, -87, -75, -75, 33, 46, 51, 59, 67, "…", 801, 812, 848, 908, 931], "ζ = 1/2": [-127, -115, -107, -103, -96, -96, -87, -86, -75, -75, -25, 61, 74, 81, 102, "…", 799, 816, 854, 906, 916]}}, "density_of_states": {"bin_width_cm-1": 50, "percent_of_modes": [1, 5, 7, 10, 11, 11, 10, 6, 6, 8, 5, 3, 3, 2, 1, 1, 2, 2, 3, 1], "percent_imaginary": 2.3}, "mean_frequency_cm-1": null, "zero_point_energy_meV_per_atom": null, "vibrational_entropy_J_per_K_mol_atoms": null, "isochoric_heat_capacity_J_per_K_mol_atoms": null}, "structure": {"cell": {"a": 17.784, "b": 3.804, "c": 6.438}, "sites": [["Nb", "2e", 0.25, 0, 0.242], ["Nb", "4i", 0.0642, 0, 0.3102], ["Nb", "4i", 0.1433, 0, 0.7847], ["O", "2e", 0.25, 0, 0.8111], ["O", "2f", 0.25, 0.5, 0.1934], ["O", "4i", 0.0483, 0, 0.6191], ["O", "4i", 0.1459, 0, 0.0933], ["O", "4i", 0.1714, 0, 0.4632], ["O", "4j", 0.0583, 0.5, 0.2809], ["O", "4j", 0.1293, 0.5, 0.8003], ["F", "2a", 0, 0, 0]], "relaxed_in": "r²SCAN", "starting_structure": "a calculated one from the Materials Project"}, "ground_state": {"method": "r²SCAN", "program": "our DFT code", "energy_above_hull_meV_per_atom": 24, "magnetic_order": "none"}, "notes_on_the_results": {"notes": ["There are imaginary modes at 6 of the 8 wavevectors that were calculated. The lowest calculated mode is 166i cm⁻¹ at Γ. It has 68% of its kinetic energy on O and 30% on Nb, and moves the atoms mostly along b. O moves furthest. So the crystal would distort at 0 K, unless zero-point motion prevents it. Heat can make such a structure stable, which harmonic phonons can't show.", "The sums over the modes don't count as values, since they need every mode to be real. With every imaginary mode, which is 2.3% of all, taken as a real one of the same size, the sums over the zone give a mean frequency of 364 cm⁻¹, a zero-point energy of 67.6 meV per atom, and at 298 K an entropy of 20.0 and a heat capacity of 19.0 J/(K·mol of atoms)."]}, "run_times": {"this_property": ["Our DFT code, r²SCAN single point, 160 runs: from 16 s (36 atoms, 96 k-points) to 1.7 min (72 atoms, 48 k-points) on 16 vCPUs, summing to 2.6 h.", "Our DFT code, r²SCAN DFPT permittivity and Born charges with their ground state (36 atoms, 30 k-points, further k-points of its own for the field's response): 5 s on one H100 GPU.", "phonopy, phonon spectrum and thermal properties from given force constants (36 atoms): 7 s on 4 vCPUs (AMD EPYC).", "phonopy, phonon density of states from given force constants (36 atoms): 3 s on 4 vCPUs (AMD EPYC).", "phonopy, phonon dispersion from given force constants (36 atoms): 2 s on 4 vCPUs (AMD EPYC).", "Together these used 41 vCPU-hours and 5 s of an H100."]}}